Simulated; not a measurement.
{"property": "migration barrier of a dopant or an impurity", "host": "SnO", "host_structure": "tetragonal", "guest": "Hf", "defect": "interstitial Hf", "charge": 2, "unpaired_electrons": 0, "choice_of_charge": "A rough first look in r²SCAN tried the charges +4, +3 and +2, and set aside +3, for which it had no lowest form that held its carriers. This one was taken as the lowest of the rest over part of the gap. It needn't be the stable one at a given Fermi level.", "definition": "The highest point of the lowest path that was found on which the guest can travel without end in at least one direction, counted from the defect's lowest form (a form is a relaxed local minimum), at a fixed charge and spin. As for diffusion in equilibrium, the path needn't pass through that form, though a guest that starts there has to get out of it first. The guest may take a host atom's site while that atom stays beside it (within 3.3 Å for the lowest form, unless the path has a lower one, and about 4.7 Å on the way, or 0.3 Å more in the larger cell). It leaves out the energy to form the defect, and any trapping at others.", "method": "Plane-wave PAW DFT in our DFT code, on the host's r²SCAN lattice, with the supercell fixed and all atoms free. Forms were relaxed from many starts and joined by climbing-image elastic bands, in r²SCAN at 420 eV, in 64 sites with one mean-value k-point. The search then went on from its low forms and hops in 216 sites with one mean-value k-point. In all it took 297 relaxations and 256 bands in r²SCAN. r²SCAN's barrier is from single points on the deciding structures, at 520 eV with 2×2×2 k-points. HSE06's adds to each of those the change from r²SCAN to HSE06 in the 64-site cell, where both relaxed the forms and the bands. HSE06 had no search of its own. The barrier has no spin polarisation. Single points at 420 eV, with the searches' k-points, then tested the lowest form and the highest saddle against r²SCAN's triplet and, if that lay under 2.5 eV above, against a start with opposite spins. Warnings about magnetism can come from those. A charged cell has a uniform background, and no correction, which would nearly cancel in a barrier. There is no zero-point, thermal, spin–orbit or added dispersion term.", "known_errors": "Against measured barriers of interstitials, r²SCAN missed 13 in covalent semiconductors, mostly silicon, by 0.11 eV on average (at worst 0.75 too low); 5 of H, Li and He in TiO₂, SnO₂ and In₂O₃ by 0.42 eV on average (at worst 1.15 too low); and 10 loosely measured ones, most in nitrides, by 0.43 eV on average (at worst 1.15 too low). HSE06 did about as well. None was of a halogen or in HfO₂, ZrO₂ or Al₂O₃, and a measured barrier can include trapping or be along a harder direction. The search can miss a lower form or path. A second one, with other random starts and twice the effort, moved 3 of 97 barriers by over 0.1 eV. VASP, on the same structures, came within 0.02 eV of 18 r²SCAN barriers of closed-shell defects in hosts with a gap, on average, and 0.11 at worst.", "doubts": ["Some of these results are doubtful; see the notes after them."], "migration_barrier_eV": {"r2SCAN": 2.23, "HSE06": 2.36}, "r2SCAN_barrier_is_for_travel": "within the (0 0 1) plane", "directions": {"about": "These are r²SCAN's as relaxed, and those by extent count from form A. Directions and planes are in the conventional cell, and stand for their equivalents, which together may span more dimensions than one path does. All but the lowest had a lighter search, and so are upper bounds.", "r2SCAN_barriers_by_extent_of_travel_eV": {"within the (0 0 1) plane": 2.22}}, "path": {"about": "Structures and energies here are r²SCAN's as relaxed, before the final single points, and energies count from form A. A letter stands for all of a form's copies by symmetry, and a hop may be taken either way. Up to five of the lowest forms are listed, with those on the path. Other atoms than those named may lie well off their sites.", "forms": {"A": {"r2SCAN_energy_eV": 0.0, "is": "Hf 0.7 Å from a site of Sn, with a displaced O atom 1.9 Å from it, and a host atom on another element's site. Nearest to the guest are 5 O at 1.91 to 2.13 Å."}, "B": {"r2SCAN_energy_eV": 0.01, "is": "Hf 0.8 Å from a site of Sn, with a displaced O atom 1.9 Å from it, and a host atom on another element's site. Nearest to the guest are 5 O at 1.90 to 2.11 Å."}, "C": {"r2SCAN_energy_eV": 0.03, "is": "Hf 0.8 Å from a site of Sn, with a displaced O atom 1.9 Å from it, and a host atom on another element's site. Nearest to the guest are 5 O at 1.91 to 2.10 Å."}, "D": {"r2SCAN_energy_eV": 0.1, "is": "Hf between the sites, with a displaced Sn atom 2.8 Å from it. Nearest to the guest are 4 O at 2.02 to 2.03 Å."}, "E": {"r2SCAN_energy_eV": 0.41, "is": "Hf between the sites, with a displaced Sn atom 2.8 Å from it. Nearest to the guest are 4 O at 1.97 to 2.04 Å."}, "F": {"r2SCAN_energy_eV": 0.44, "is": "Hf 0.8 Å from a site of Sn, with a displaced Sn atom 3.1 Å from it, and a host atom on another element's site. Nearest to the guest are 5 O at 1.92 to 2.11 Å."}, "G": {"r2SCAN_energy_eV": 0.48, "is": "Hf 0.8 Å from a site of Sn, with a displaced Sn atom 2.8 Å from it. Nearest to the guest are 4 O at 2.03 to 2.04 Å."}, "H": {"r2SCAN_energy_eV": 0.55, "is": "Hf 0.5 Å from a site of Sn, with a displaced O atom 1.9 Å from it, and a host atom on another element's site. Nearest to the guest are 5 O at 1.90 to 2.13 Å."}, "I": {"r2SCAN_energy_eV": 0.7, "is": "Hf 0.8 Å from a site of Sn, with a displaced Sn atom 3.1 Å from it, and a host atom on another element's site. Nearest to the guest are 5 O at 1.93 to 2.12 Å."}, "J": {"r2SCAN_energy_eV": 0.73, "is": "Hf 0.8 Å from a site of Sn, with a displaced Sn atom 3.0 Å from it, and a host atom on another element's site. Nearest to the guest are 5 O at 1.93 to 2.15 Å."}, "K": {"r2SCAN_energy_eV": 0.78, "is": "Hf 0.9 Å from a site of Sn, with a displaced Sn atom 3.0 Å from it, and a host atom on another element's site. Nearest to the guest are 5 O at 1.92 to 2.09 Å."}, "L": {"r2SCAN_energy_eV": 0.78, "is": "Hf 0.8 Å from a site of Sn, with a displaced Sn atom 3.1 Å from it, and a host atom on another element's site. Nearest to the guest are 5 O at 1.93 to 2.10 Å."}, "M": {"r2SCAN_energy_eV": 0.8, "is": "Hf 1.0 Å from a site of Sn, with a displaced Sn atom 3.0 Å from it, and a host atom on another element's site. Nearest to the guest are 5 O at 1.92 to 2.12 Å."}, "N": {"r2SCAN_energy_eV": 0.81, "is": "Hf 0.7 Å from a site of Sn, with a displaced O atom 1.9 Å from it, and a host atom on another element's site. Nearest to the guest are 4 O at 1.91 to 2.01 Å."}, "O": {"r2SCAN_energy_eV": 0.82, "is": "Hf between the sites, with a displaced Sn atom 3.1 Å from it, and a host atom on another element's site. Nearest to the guest are 5 O at 1.92 to 2.08 Å."}, "P": {"r2SCAN_energy_eV": 1.45, "is": "Hf between the sites, with a displaced O atom 1.9 Å from it, and a host atom on another element's site. Nearest to the guest are 3 O at 1.89 to 1.98 Å and 1 O at 2.19 Å."}, "Q": {"r2SCAN_energy_eV": 1.78, "is": "Hf between the sites, with a displaced O atom 1.9 Å from it, and a host atom on another element's site. Nearest to the guest are 3 O at 1.92 to 1.95 Å and 1 O at 2.23 Å."}}, "hops": [{"hop": 1, "between": ["I", "A"], "largest_moves": "O by 1.6 Å and O by 1.6 Å", "r2SCAN_energies_along_it_eV": [0.7, 0.71, 0.8, 0.67, 0.52, 0.24, 0.04, 0.0]}, {"hop": 2, "between": ["J", "I"], "largest_moves": "O by 1.4 Å", "r2SCAN_energies_along_it_eV": [0.73, 0.77, 0.84, 0.74, 0.7]}, {"hop": 3, "between": ["N", "J"], "largest_moves": "O by 1.6 Å and O by 1.5 Å", "r2SCAN_energies_along_it_eV": [0.81, 0.84, 0.96, 1.2, 1.04, 0.83, 0.75, 0.73]}, {"hop": 4, "between": ["N", "Q"], "largest_moves": "Hf by 1.4 Å", "r2SCAN_energies_along_it_eV": [0.81, 0.84, 0.97, 1.19, 1.69, 1.74, 1.9, 1.78]}, {"hop": 5, "between": ["Q", "P"], "largest_moves": "Sn by 1.8 Å", "r2SCAN_energies_along_it_eV": [1.78, 1.81, 1.79, 1.9, 1.65, 1.5, 1.46]}, {"hop": 6, "between": ["O", "P"], "largest_moves": "O by 2.5 Å, O by 2.4 Å, Sn by 2.0 Å, Hf by 1.8 Å, O by 1.2 Å and O by 1.2 Å", "r2SCAN_energies_along_it_eV": [0.82, 0.79, 0.9, 1.39, 2.04, 2.22, 1.99, 1.46], "is_the_highest": true}, {"hop": 7, "between": ["K", "O"], "largest_moves": "O by 0.9 Å and Sn by 0.9 Å", "r2SCAN_energies_along_it_eV": [0.78, 0.8, 0.86, 0.93, 0.85, 0.82]}, {"hop": 8, "between": ["F", "K"], "largest_moves": "Sn by 1.8 Å", "r2SCAN_energies_along_it_eV": [0.44, 0.49, 0.66, 0.82, 0.82, 0.8, 0.78]}, {"hop": 9, "between": ["M", "F"], "largest_moves": "Sn by 1.7 Å", "r2SCAN_energies_along_it_eV": [0.8, 0.84, 0.91, 0.96, 0.72, 0.52, 0.44]}, {"hop": 10, "between": ["H", "M"], "largest_moves": "O by 2.6 Å, Sn by 1.5 Å, Sn by 1.4 Å and Hf by 0.8 Å", "r2SCAN_energies_along_it_eV": [0.55, 0.67, 1.01, 1.64, 1.63, 1.57, 0.88, 0.81]}, {"hop": 11, "between": ["L", "H"], "largest_moves": "Sn by 1.2 Å, Sn by 1.2 Å and Hf by 0.6 Å", "r2SCAN_energies_along_it_eV": [0.78, 0.83, 0.87, 0.91, 0.72, 0.64, 0.55]}, {"hop": 12, "between": ["C", "L"], "largest_moves": "Sn by 2.1 Å", "r2SCAN_energies_along_it_eV": [0.03, 0.17, 0.58, 0.93, 0.84, 0.78, 0.78]}, {"hop": 13, "between": ["B", "C"], "largest_moves": "Sn by 0.5 Å and O by 0.5 Å", "r2SCAN_energies_along_it_eV": [0.01, 0.02, 0.05, 0.04, 0.03]}, {"hop": 14, "between": ["N", "B"], "largest_moves": "O by 2.3 Å and Hf by 0.4 Å", "r2SCAN_energies_along_it_eV": [0.81, 0.88, 1.07, 1.14, 0.94, 0.47, 0.05, 0.01]}], "a_sequence_of_hops_that_repeats": [1, 2, 3, 4, 5, 6, 7, 8, 9, 10, 11, 12, 13, 14, 3, 2, 1], "at_the_highest_saddle": "Nearest to the guest are 3 O at 1.95 to 1.97 Å and 2 O at 2.23 to 2.33 Å."}, "r2SCAN_as_relaxed_by_sites_in_the_supercell_eV": {"64": 1.85, "216": 2.22, "64, for the larger cell's form and saddle": 1.97}, "structures": {"about": "The cells are the host's r²SCAN ones. The atoms are those within 4.5 Å of the guest, in Å from it, as r²SCAN relaxed them. The saddle needn't lie beside the lowest form.", "space_group": "P4/nmm (129)", "conventional_cell_ang": [[3.808, 0.0, 0.0], [0.0, 3.808, 0.0], [0.0, 0.0, 4.94]], "supercell_ang": [[-11.423, 11.423, 0.0], [-11.423, -11.423, 0.0], [11.423, 0.0, 14.819]], "lowest_form": ["Hf 0.00 0.00 0.00", "O -0.71 -0.37 1.74", "O -1.75 0.15 -0.94", "O 0.26 1.98 -0.41", "O 1.96 -0.20 -0.60", "O -0.07 -1.98 -0.78", "Sn -2.56 -1.35 1.21", "Sn 2.01 2.09 -1.65", "Sn -2.00 -2.08 -1.71", "Sn 2.00 -2.08 -1.75", "Sn -2.16 2.03 -1.76", "Sn 3.74 -0.10 0.68", "Sn -0.01 3.83 0.70", "Sn -0.08 -3.86 0.59", "O 3.70 1.87 -0.33", "O -1.92 3.73 -0.37", "Sn 1.78 1.82 3.37", "Sn -0.06 -0.03 -4.24", "O 1.83 -3.84 -0.46", "Sn 1.72 -1.91 3.42", "O 3.82 -2.04 -0.51", "O -3.93 1.96 -0.55", "Sn -2.07 1.91 3.47", "O 2.00 3.97 -0.50"], "highest_saddle": ["Hf 0.00 0.00 0.00", "O -1.45 -0.55 -1.18", "O -1.05 0.18 1.65", "O 0.70 -1.76 0.57", "O 0.01 2.19 0.39", "O 1.95 0.80 0.99", "Sn 0.42 1.48 2.50", "Sn 2.64 -1.62 -0.45", "Sn 0.43 0.75 -3.03", "Sn -2.65 -2.03 -0.46", "Sn -1.71 2.91 -0.55", "Sn 2.27 2.59 -0.32", "Sn 0.56 -3.22 2.09", "Sn -3.33 0.48 2.01", "O -3.17 2.33 0.90", "O -1.41 -3.62 1.58", "O 0.45 -1.16 -4.07", "Sn 0.39 -3.08 -2.93", "O 2.76 -3.35 0.68", "O -1.46 0.72 -4.09", "O 4.18 -1.12 0.92"]}, "notes_on_the_results": {"doubts": ["r²SCAN's barrier changed by +0.37 eV from the smaller supercell to the larger, so it may not be converged in the cell's size.", "In r²SCAN a form with the displaced host atom further from the guest, or the host further rearranged, lies up to 0.5 eV below the lowest compact form. It isn't the zero here, so the barrier may be too low by that much, or the defect may break up before it travels."]}, "warnings_in_any_run_including_those_set_aside": {"cutoff_below_recommended": "The cutoff of 420 eV is below the recommended 500 eV.", "changed_orbitals": "An atom's p, d or f electrons moved to other orbitals or atoms between two SCF runs.", "lost_moment": "An atom or the cell lost its initial magnetic moment.", "neb_end_point": "The last end point is at least 0.406 eV higher than another geometry on the same side of the energy maximum, so the barrier from this end point is underestimated.", "neb_electronic_states": "The barrier may be based on energies from two different electronic states.", "barrier_in_doubt": "The path is highest at an end point, so it has no barrier, to the accuracy of force_tolerance.", "gap_may_close": "The band gap may be spurious or overestimated because this calculation uses exact exchange with too few k-points."}, "run_times": ["a first look at one charge, with several r²SCAN relaxations side by side, in our DFT code (65 atoms): 394 s on 16 vCPUs (AMD EPYC).", "a stretch of the search, which is many r²SCAN relaxations and elastic bands, in our DFT code, 16 runs (65 to 217 atoms): 4,576 to 10,046 s each on 16 vCPUs (AMD EPYC, Intel Xeon).", "r²SCAN single point, in our DFT code, 2 runs (65 atoms): 18 to 19 s each on 16 vCPUs (AMD EPYC).", "r²SCAN single point, at the higher cutoff and on the finer mesh, in our DFT code, 7 runs (217 atoms): 329 to 803 s each on 16 vCPUs (AMD EPYC, Intel Xeon).", "relaxations in r²SCAN and then in HSE06, in our DFT code, 3 runs (65 atoms): 82 to 112 s each on 16 vCPUs (AMD EPYC, Intel Xeon).", "elastic bands in r²SCAN and then in HSE06, with their ends' relaxations, in our DFT code, 4 runs (65 atoms): 946 to 2,032 s each on 16 vCPUs (AMD EPYC, Intel Xeon).", "HSE06 single point, in our DFT code (65 atoms): 50 s on 16 vCPUs (AMD EPYC).", "r²SCAN single points that test a closed shell against spin-polarised states, in our DFT code (217 atoms): 822 s on 16 vCPUs (AMD EPYC).", "r²SCAN and HSE06 single points that test a closed shell against spin-polarised states, in our DFT code, 2 runs (65 atoms): 259 to 338 s each on 16 vCPUs (AMD EPYC)."]}